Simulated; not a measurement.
{"formula": "W2MoTe2Se4", "space_group": "P3m1", "property": "electric field gradients and quadrupole couplings", "method": {"name": "r²SCAN+rVV10", "program": "dft", "known_error": "In our tests on 74 crystals, 83 quadrupole couplings of various elements lay typically 10% from the measured ones, and within 25% four times in five, though small ones can be far off."}, "notes": ["The gradients are for atoms at rest. Vzz is the tensor's principal value of largest size. A coupling is the size of eQVzz/h, for the isotope's tabulated quadrupole moment Q (Stone, IAEA, INDC(NDS)-0833, 2021). A site's number counts its element's sites in the structure's order.", "Spin–orbit coupling is left out, which can move the gradients at and beside W and Te. In our tests it moved some heavy elements' by next to nothing, and Bi's in Bi₂Se₃ by over half.", "We haven't compared a gradient at W1 and W2 with measurement, so the known error doesn't cover it.", "The remaining notes are on the crystal's structure and ground state.", "The ground state's two gaps alone don't show whether spin–orbit coupling has inverted the bands.", "Without spin–orbit coupling, a narrow gap in r²SCAN+rVV10 of a compound of Sb, Te, Hg or Tl can be too wide as well as too narrow.", "With spin–orbit coupling a gap in r²SCAN+rVV10 is usually too narrow, unless the bands are inverted, so it needn't be nearer the real one than the gap without."], "caution": "The crystal's structure or ground state is in some doubt; see the notes after the results.", "structure": {"cell": {"a": 3.376, "c": 20.868}, "sites": [["W", "1a", 0, 0, 0], ["W", "1b", "1/3", "2/3", 0.33], ["Mo", "1a", 0, 0, 0.6589], ["Te", "1a", 0, 0, 0.2406], ["Te", "1a", 0, 0, 0.4194], ["Se", "1b", "1/3", "2/3", 0.0786], ["Se", "1b", "1/3", "2/3", 0.5805], ["Se", "1b", "1/3", "2/3", 0.7371], ["Se", "1b", "1/3", "2/3", 0.9215]], "relaxed_in": "r²SCAN+rVV10", "starting_structure": "a calculated one from the Alexandria database"}, "values": {"sites": {"W1": {"Vzz_1e21_V_per_m2": -19.4, "asymmetry": 0.0}, "W2": {"Vzz_1e21_V_per_m2": -12.1, "asymmetry": 0.0}, "Mo": {"Vzz_1e21_V_per_m2": -8.03, "asymmetry": 0.0, "Vzz_axis": "along c", "isotope": "95Mo", "quadrupole_coupling_size_MHz": 4.27, "highest_NQR_line_MHz": 1.28}, "Te1": {"Vzz_1e21_V_per_m2": -14.7, "asymmetry": 0.0}, "Te2": {"Vzz_1e21_V_per_m2": -14.5, "asymmetry": 0.0}, "Se1": {"Vzz_1e21_V_per_m2": -9.45, "asymmetry": 0.0}, "Se2": {"Vzz_1e21_V_per_m2": -10.8, "asymmetry": 0.0}, "Se3": {"Vzz_1e21_V_per_m2": -11.6, "asymmetry": 0.0}, "Se4": {"Vzz_1e21_V_per_m2": -10.1, "asymmetry": 0.0}}}, "ground_state": {"method": "r²SCAN+rVV10", "program": "dft", "energy_above_hull_meV_per_atom": 66, "magnetic_order": "none"}, "notes_on_the_results": {"notes": ["By Löwdin's projections, Mo's d orbitals hold 5.21 electrons, and dxy + dx²−y² − (dxz + dyz)/2 − dz² is −0.01, with z along the axis of Vzz. These counts move charge from anions to cations, so they compare only between sites with like neighbours, and to about 0.03 electron. A positive imbalance makes Vzz more positive, but uneven p orbitals, which aren't counted, often outweigh it.", "The remaining notes are on the crystal's structure and ground state.", "Another structure of this formula, one from the Materials Project in space group P-6m2, lies 26 meV per atom below the crystal."]}, "run_times": {"this_property": ["r²SCAN+rVV10 single point with electric field gradients (9 atoms, 242 k-points): 26 s on 4 vCPUs (AMD EPYC).", "r²SCAN+rVV10 single point (9 atoms, 242 k-points): 40 s on 4 vCPUs (AMD EPYC).", "Together these used 4.4 vCPU-minutes."]}}